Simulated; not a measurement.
{"step": "Al(CH3CH(CH2)CH3)F2* → AlF2* + CH3CH(CH2)CH3*", "abbreviations": {"CH3CH(CH2)CH3": "isobutyl, C4H9"}, "face": "Al₃Ti(110)", "about": "Part of a network of reactions for the thermal atomic layer deposition of Al3Ti on itself. The slab was cut from the crystal at rev-vdW-DF2's lattice (a = 3.833, c = 8.610 Å), and is 8.1 Å thick, with its lowest 57% of atoms held and Al outermost. In rev-vdW-DF2 it had the lowest surface energy of 23 endings of 9 low-index faces that aren't polar, each in its smallest cell, at chemical potentials midway between those of the film's equilibria with its two neighbouring solids. In rev-vdW-DF2's tests of this slab with Cl, CO and an adatom, a finer k-mesh than the energies' moved an energy of adsorption by up to 0.03 eV (1.9%), a wider cell (where the site was the same) by 0.007 eV (0.5%), and more held layers by 0.07 eV (4.5%), where the percentages are of those energies' mean size.", "method": "Plane-wave PAW DFT in our DFT code. rev-vdW-DF2 made the structures and vibrations, from starts that learned potentials proposed, and r²SCAN+rVV10, optB88-vdW and RPBE are single points on those structures. optB88-vdW is close kin to rev-vdW-DF2, so their agreement shows little, and RPBE has no dispersion, so it binds large fragments too weakly. A star marks what is adsorbed. Each fragment is alone in its cell on a clean face, where a film that grows is crowded and rough. Energies are electronic, with no zero-point energy unless they say so. The slab is Al66Ti18, with its lowest 48 atoms held, in a cell of 1.40 nm² by 27.5 Å, with a dipole correction. Its k-mesh is 2×2 shifted for structures and 3×3 shifted for energies, which are extrapolated from a Gaussian smearing of 0.2 eV. Each energy had a search for lower electronic states. rev-vdW-DF2's also tested for a magnet, and the other methods have spin only where it found one. Wavenumbers are with the slab held still, so by the reduced mass the stretch of a bond to one of its atoms is too low, by up to about half where that atom is much the lighter. Reactants and products are each at their lowest found, and apart, from runs that aren't among those timed here. Free molecules and solids were relaxed in rev-vdW-DF2 too, in cells and meshes of their own, and each method has one cutoff for them and the slab. Atoms count as bonded within 1.22 times the sum of their covalent radii plus 0.1 Å, and hollows of different stacking aren't told apart.", "search": "The learned potential PET-MAD began 18 scans and 40 guesses with the bonds half made, and refined the lowest, which it also tried at 24 other places. Another learned potential climbed from 32 copies of the lowest tops. DFT tried 3 of the lowest paths, and a lower one may exist. Moves between sites and conformers are taken to be faster than the step. One calculator jumped between all these structures, which is the likely cause of any warning on its trajectory's energy.", "known_errors": ["Against 15 barriers of small molecules on Ru, Rh, Ir and NiAl, derived from measurements (three are those of functionals that match molecular beams, one of them RPBE), the mean absolute error was 0.41 eV (46% of the mean size) in rev-vdW-DF2, 0.50 (55%) in r²SCAN+rVV10, 0.35 (39%) in optB88-vdW and 0.16 (18%) in RPBE. On average rev-vdW-DF2 put the 7 from the gas 0.56 eV (77%) too low, the 5 splittings on the surface 0.29 eV (31%) too low and the 3 recombinations 0.28 eV (22%) too high. In rev-vdW-DF2, 29 differences between them of over 0.2 eV (0.87 on average) were 58% off, and 86% had the right sign. So rev-vdW-DF2 missed our pass mark (0.2 eV and 25%, with differences under 50% off and 85% right in sign). RPBE met it. Trends between faces are barely tested. No measured case had a halogen, a precursor or a large ligand, or was on Mo or a silicide.", "In all 26 whole reactions that were checked against tabulated enthalpies (of metal halides, carbonyls and RuO₄), all four methods put the way from the gaseous precursor to the film too far uphill, by a mean 1.6 to 1.9 eV a molecule (47% to 57% of the mean size). Their spread doesn't show this error, and how it's shared among the steps is unknown.", "A random 162 steps were searched again on PET-MAD alone, about three times as hard and from another seed. In rev-vdW-DF2 its top was over 0.1 eV lower (about 14% of a typical barrier) in 24, and that much higher in 11. Only 10 of the lower ones were converged saddles that lead to the products, and those were at most 0.5 eV lower.", "As a test of the program alone, VASP made r²SCAN+rVV10 single points on the same structures for 1099 steps of smaller fragments without spin. Its barriers differed from our DFT code's by a mean 0.004 eV (0.6% of their mean size), and by at most 0.03."], "outcome": "In DFT a rough band between a minimum of the reactants and one of the products showed no saddle above both, so the top is the highest minimum on it.", "top_above_the_reactants_eV": {"rev-vdW-DF2": 0.5, "r²SCAN+rVV10": 0.51, "optB88-vdW": 0.53, "RPBE": 0.5, "range": "0.03 eV, 6% of their mean size (0.03 eV without RPBE)"}, "top_above_the_free_molecule_eV": {"rev-vdW-DF2": -1.49, "r²SCAN+rVV10": -1.71, "optB88-vdW": -1.51, "RPBE": -0.56, "range": "1.15 eV, 87% of their mean size (0.22 eV without RPBE)", "signs": "agree"}, "reaction_energy_eV": {"rev-vdW-DF2": 0.54, "r²SCAN+rVV10": 0.64, "optB88-vdW": 0.57, "RPBE": 0.42, "range": "0.22 eV, 41% of their mean size (0.10 eV without RPBE)", "signs": "agree"}, "rates": {"about": "By transition-state theory, at kT/h over the highest in free energy of the top and the two sides, with no tunnelling, diffusion or count of equivalent paths. Where two fragments meet, a constant is per site, and is to be multiplied by both coverages. The adsorbate's atoms vibrate harmonically on a rigid slab, with imaginary modes and those under 50 cm⁻¹ raised to that, which understates the entropy of what is loosely bound.", "°C": [200, 300, 400], "forward": {"rev-vdW-DF2_zero_point_change_to_the_top_eV": -0.01, "rev-vdW-DF2_prefactor_over_the_top_at_300_°C_per_s": "3.3e+13", "log10_rate_constant_per_s": {"rev-vdW-DF2": [8.1, 9.2, 9.9], "r²SCAN+rVV10": [7.1, 8.3, 9.2], "optB88-vdW": [7.8, 8.9, 9.7], "RPBE": [8.1, 9.2, 9.9], "range": [1.0, 0.9, 0.7], "range_without_RPBE": [1.0, 0.9, 0.7]}}, "backward": {"rev-vdW-DF2_zero_point_change_to_the_top_eV": 0.01, "rev-vdW-DF2_prefactor_over_the_top_at_300_°C_per_s": "5.7e+12", "log10_rate_constant_per_s": {"rev-vdW-DF2": [13.0, 13.1, 13.1], "r²SCAN+rVV10": [13.0, 13.1, 13.1], "optB88-vdW": [13.0, 13.0, 13.1], "RPBE": [11.7, 11.9, 12.1], "range": [1.3, 1.2, 1.0], "range_without_RPBE": [0.0, 0.1, 0.0]}}, "from_the_gas": {"about": "Of an ideal gas that is trapped at every collision, and then either leaves or takes this step, on 15 sites a nm².", "collisions_per_site_and_s_at_10_Pa": [7300.0, 6600.0, 6100.0], "log10_chance_per_collision": {"rev-vdW-DF2": [0.0, 0.0, 0.0], "r²SCAN+rVV10": [0.0, 0.0, 0.0], "optB88-vdW": [0.0, 0.0, 0.0], "RPBE": [-0.1, -0.3, -0.6], "range": [0.1, 0.3, 0.6], "range_without_RPBE": [0.0, 0.0, 0.0]}}}, "in_rev-vdW-DF2": {"apart": {"Al(CH3CH(CH2)CH3)F2*": "Al to 4 Al and 1 Ti; F to 1 Al (×2)", "AlF2*": "Al to 4 Al and 1 Ti; F to 1 Al", "CH3CH(CH2)CH3*": "C to 1 Al"}, "along_the_path": {"before": {"eV_against_the_top_on_the_structures_mesh": 0.0, "parting_Al1–C2_Å": 2.6, "bonded": "Al to 4 Al and 1 Ti; C to 1 Al; F to 1 Al"}, "top": {"eV_against_the_top_on_the_structures_mesh": 0.0, "parting_Al1–C2_Å": 2.6, "bonded": "Al to 4 Al and 1 Ti; C to 1 Al; F to 1 Al"}, "after": {"eV_against_the_top_on_the_structures_mesh": -0.04, "parting_Al1–C2_Å": 3.28, "bonded": "Al to 4 Al and 1 Ti; C to 1 Al; F to 1 Al"}}, "at_the_top": {"bonds_to_the_slab_Å": {"Al1–Ti(s)": [2.67], "Al1–Al(s)": [2.73, 2.81, 2.98, 2.98], "C2–Al(s)": [2.09], "F15–Al(s)": [1.92]}, "own_bonds_Å": {"C2–C5": 1.54, "C5–C7": 1.53, "C5–C11": 1.53, "Al1–F15": 1.85, "Al1–F16": 1.69}, "bader_charge_e": -1.29, "bader_charges_e": {"Al1": 1.32, "C2": -0.74, "C5": 0.08, "C7": 0.01, "C11": 0.03, "F15": -0.96, "F16": -0.89}, "work_function_eV": {"clean": 4.3, "with_it": 4.48}, "d_band_centre_of_the_bonded_atoms_when_clean_eV": 1.23, "largest_move_of_a_slab_atom_Å": 0.25, "wavenumbers_cm-1": "18 40 65 73 92 111 137 151 156 196 223 241 251 292 322 362 393 469 510 579 750 799 895 931 940 994 1054 1148 1162 1203 1287 1297 1348 1364 1374 1427 1436 1447 1450 2787 2859 2882 2920 2927 2981 2992 3000 3002", "structure_Å": "Al1 0.00 0.00 1.37; C2 1.30 2.03 2.34; H3 0.68 1.36 2.98; H4 0.76 3.00 2.46; C5 2.68 2.12 3.01; H6 3.35 2.74 2.37; C7 3.32 0.74 3.17; H8 3.44 0.23 2.19; H9 4.32 0.81 3.63; H10 2.70 0.09 3.80; C11 2.59 2.83 4.36; H12 2.18 3.85 4.25; H13 3.59 2.92 4.83; H14 1.94 2.27 5.05; F15 1.15 -1.35 1.87; F16 -1.09 0.03 2.65; Ti(s) -0.12 0.00 -1.30; Al(s) -1.48 -2.15 -0.07; Al(s) 1.31 2.12 0.25; Al(s) 1.32 -2.14 0.12; Al(s) -1.48 2.14 -0.08"}}, "notes": ["No barrier was sought between the gas and its adsorbed state.", "In rev-vdW-DF2, r²SCAN+rVV10, optB88-vdW the top lies below the reactants or the products, so the barrier is only the rise to the higher of those."], "run_times": ["a search for a fragment's poses with the learned potential PET-MAD (100 atoms): 1,028 s on 16 vCPUs (Intel Xeon).", "a search for a step's saddles with the learned potential PET-MAD (100 atoms): 1,362 s on 16 vCPUs (AMD EPYC).", "rev-vdW-DF2 search for a saddle and its ends in our DFT code, with the learned potential PET-MAD choosing the steps (100 atoms): 1,423 s on 16 vCPUs (Intel Xeon).", "rev-vdW-DF2 relaxation of a slab in our DFT code (84 atoms): 22 s on 16 vCPUs (AMD EPYC).", "rev-vdW-DF2 single point on a slab in our DFT code, with a search for lower electronic states, 3 runs (84 to 100 atoms): 15 to 327 s each on 16 vCPUs (AMD EPYC, Intel Xeon).", "r²SCAN+rVV10 single point on a slab in our DFT code, with a search for lower electronic states, 2 runs (84 to 100 atoms): 85 to 336 s each on 16 vCPUs (AMD EPYC, Intel Xeon).", "optB88-vdW single point on a slab in our DFT code, with a search for lower electronic states, 2 runs (84 to 100 atoms): 29 to 78 s each on 16 vCPUs (AMD EPYC).", "RPBE single point on a slab in our DFT code, with a search for lower electronic states, 2 runs (84 to 100 atoms): 21 to 44 s each on 16 vCPUs (AMD EPYC).", "searches for saddles and their ends with a learned potential, and not DFT (100 atoms): 32 s on one shared H100.", "rev-vdW-DF2 force constants of an adsorbate by finite differences in our DFT code, 3 runs (100 atoms): 434 to 904 s each on 16 vCPUs (AMD EPYC, Intel Xeon)."]}